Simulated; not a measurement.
{"formula": "Cu7Ag", "space_group": "P4/mmm", "property": "shifts of the vibrations at Γ with pressure", "method": {"name": "harmonic modes at Γ, from force constants by perturbation theory in r²SCAN, in cells with 2% less and more volume, with the shape and atoms relaxed", "program": "The DFT code, with our own scripts for the modes and their slopes", "known_error": "In our only test on a metal, Sb, the slope was nearly twice the measured one, while in 14 insulators without moments, half of 62 measured slopes, all under 10 cm⁻¹ per GPa, were met within 0.4."}, "notes": ["A Grüneisen parameter is −d ln ν/d ln V, and a slope is that times the frequency over the bulk modulus, both at zero pressure and 0 K.", "In our tests, two codes' Grüneisen parameters differed by up to 0.15 for lines above 170 cm⁻¹, and mostly by up to 0.4 for those from 90 to 150, and none under 90 was compared. For a line near 90 cm⁻¹ that pressure softens fast, they were −5.9 and −4.4.", "In our tests on 20 non-magnetic metals in r²SCAN, 1.5 times the k-points along each axis changed the highest line's Grüneisen parameter by 3% or less in 18, and by 10 and 14% in the other two.", "The k-points can move a metal's low modes far: in our tests a denser mesh raised one by half in one metal, and made a large imaginary one real in another."], "caution": "Some of these results are doubtful; see the notes after them.", "values": {"highest_mode_slope_cm-1_per_GPa": 3.7, "highest_mode_gruneisen_parameter": 2.38, "least_gruneisen_parameter_of_modes_from_50_cm-1": 1.92, "modes": [{"frequency_cm-1": 106, "symmetry": "Eu", "allowed_in": "infrared", "gruneisen_parameter": 2.2, "slope_cm-1_per_GPa": 1.6, "kinetic_energy_and_motion": "Cu 60%, Ag 40%"}, {"frequency_cm-1": 117, "symmetry": "A2u", "allowed_in": "infrared", "gruneisen_parameter": 2.9, "slope_cm-1_per_GPa": 2.2, "kinetic_energy_and_motion": "Cu 79%, Ag 21%"}, {"frequency_cm-1": 123, "symmetry": "Eg", "allowed_in": "Raman", "gruneisen_parameter": 2.0, "slope_cm-1_per_GPa": 1.6, "kinetic_energy_and_motion": "Cu 100%"}, {"frequency_cm-1": 157, "symmetry": "Eu", "allowed_in": "infrared", "gruneisen_parameter": 2.1, "slope_cm-1_per_GPa": 2.1, "kinetic_energy_and_motion": "Cu 100%"}, {"frequency_cm-1": 169, "symmetry": "A2u", "allowed_in": "infrared", "gruneisen_parameter": 2.3, "slope_cm-1_per_GPa": 2.5, "kinetic_energy_and_motion": "Ag 51%, Cu 49%"}, {"frequency_cm-1": 172, "symmetry": "B1g", "allowed_in": "Raman", "gruneisen_parameter": 2.2, "slope_cm-1_per_GPa": 2.5, "kinetic_energy_and_motion": "Cu 100%"}, {"frequency_cm-1": 176, "symmetry": "B2u", "allowed_in": "neither Raman nor infrared", "gruneisen_parameter": 1.97, "slope_cm-1_per_GPa": 2.3, "kinetic_energy_and_motion": "Cu 100%"}, {"frequency_cm-1": 177, "symmetry": "Eu", "allowed_in": "infrared", "gruneisen_parameter": 1.96, "slope_cm-1_per_GPa": 2.3, "kinetic_energy_and_motion": "Cu 98%"}, {"frequency_cm-1": 179, "symmetry": "A2u", "allowed_in": "infrared", "gruneisen_parameter": 1.92, "slope_cm-1_per_GPa": 2.3, "kinetic_energy_and_motion": "Cu 100%"}, {"frequency_cm-1": 183, "symmetry": "A1g", "allowed_in": "Raman", "gruneisen_parameter": 2.25, "slope_cm-1_per_GPa": 2.7, "kinetic_energy_and_motion": "Cu 100%"}, {"frequency_cm-1": 193, "symmetry": "Eg", "allowed_in": "Raman", "gruneisen_parameter": 2.48, "slope_cm-1_per_GPa": 3.1, "kinetic_energy_and_motion": "Cu 100%"}, {"frequency_cm-1": 212, "symmetry": "Eu", "allowed_in": "infrared", "gruneisen_parameter": 2.24, "slope_cm-1_per_GPa": 3.1, "kinetic_energy_and_motion": "Cu 78%, Ag 22%"}, {"frequency_cm-1": 238, "symmetry": "Eu", "allowed_in": "infrared", "gruneisen_parameter": 2.38, "slope_cm-1_per_GPa": 3.7, "kinetic_energy_and_motion": "Cu 84%, Ag 16%"}, {"frequency_cm-1": 240, "symmetry": "A2u", "allowed_in": "infrared", "gruneisen_parameter": 2.38, "slope_cm-1_per_GPa": 3.7, "kinetic_energy_and_motion": "Cu 91%"}], "bulk_modulus_GPa": 152, "percent_change_of_axes_for_1_percent_of_volume": {"a": 0.33, "c": 0.35}}, "structure": {"cell": {"a": 3.662, "c": 7.274}, "sites": [["Cu", "1a", 0, 0, 0], ["Cu", "1b", 0, 0, 0.5], ["Cu", "1c", 0.5, 0.5, 0], ["Cu", "4i", 0, 0.5, 0.2372], ["Ag", "1d", 0.5, 0.5, 0.5]], "relaxed_in": "r²SCAN", "starting_structure": "a calculated one from the Open Quantum Materials Database"}, "ground_state": {"method": "r²SCAN", "program": "dft", "energy_above_hull_meV_per_atom": 57, "magnetic_order": "none"}, "notes_on_the_results": {"notes": ["If it's really a metal, free electrons largely hide the infrared lines.", "A separate calculation of its harmonic spectrum, by frozen waves, found no imaginary mode at its own wavevectors.", "The remaining notes are on the crystal's structure and ground state.", "Another structure of this formula, one from OQMD in space group Pmmm, lies 6 meV per atom below the crystal."]}, "run_times": {"this_property": ["r²SCAN relaxation in a fixed cell, 7 runs (8 atoms, 968 k-points): from 10 s (1 step) to 22 s (3 steps) on 16 vCPUs (Intel Xeon), summing to 1.7 min.", "r²SCAN DFPT Γ-point phonons with their ground state, 3 runs (8 atoms, 968 k-points): 26 to 36 min each on 16 vCPUs (Intel Xeon), summing to 88 min.", "Together these used 24 vCPU-hours."]}}